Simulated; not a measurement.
{"formula": "ScHf4N5", "space_group": "I4/m", "property": "band gap", "method": {"name": "HSE06, without phonons or spin–orbit coupling", "program": "dft", "known_error": "In our tests HSE06 closed several narrow gaps, of up to 0.3 eV, and an optical one of 0.75 eV. A zero can also be false where the real crystal has a lower symmetry."}, "notes": ["The calculation keeps the crystal's symmetry, so it could miss a gap that needs orbitals or charges to order, or atoms to pair."], "structure": {"cell": {"a": 7.139, "c": 4.519}, "sites": [["Sc", "2a", 0, 0, 0], ["Hf", "8h", 0.201, 0.3974, 0], ["N", "2b", 0, 0, 0.5], ["N", "8h", 0.0987, 0.6992, 0]], "relaxed_in": "r²SCAN", "starting_structure": "a calculated one from the Alexandria database"}, "values": {"band_gap_eV": 0.0}, "ground_state": {"method": "r²SCAN", "program": "dft", "energy_above_hull_meV_per_atom": 10, "band_gap_eV": 0.0, "band_gap_with_spin_orbit_eV": 0.0, "magnetic_order": "none"}, "run_times": {"this_property": ["HSE06 single point with band energies (10 atoms, 192 k-points, bands at 4 k-points): 2.1 min on 16 vCPUs (AMD EPYC)."]}}